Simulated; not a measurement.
{"formula": "SrMgSi", "space_group": "Pnma", "property": "doping limits", "method": {"name": "r²SCAN supercells of the charged native defects, at one k-point, corrected for their size, and set against HSE06's band edges", "program": "VASP 6.6.1, with our DFT code for the band edges and the permittivity, and pydefect 0.10.1 for the correction", "known_error": "Where two crystals' limits differed by 0.75 eV or more, the one with the lower value had reached the higher measured carrier density in 26 of 26 p-type pairs, mostly against three oxides, and 36 of 47 n-type ones, and in wide gaps the limits can be too hopeful by 0.7 eV or more."}, "notes": ["A limit is the Fermi level at which the first of these native defects costs nothing, and says nothing of whether a dopant dissolves or is shallow.", "The remaining notes are on the crystal's structure and ground state.", "A real form can lie above another if it is made at high pressure or temperature. DFT can also misrank two forms, as r²SCAN puts rutile above anatase, and hcp Co above bcc."], "caution": "The crystal's structure or ground state is in some doubt; see the notes after the results.", "values": {"host_band_gap_eV": 0.35, "p_type_limit_above_valence_band_eV": -0.76, "n_type_limit_below_conduction_band_eV": -0.62, "growth_for_these_limits": "the best for each doping"}, "structure": {"cell": {"a": 7.82, "b": 4.597, "c": 8.476}, "sites": [["Sr", "4c", 0.0139, 0.25, 0.1843], ["Mg", "4c", 0.1427, 0.25, 0.5646], ["Si", "4c", 0.2824, 0.25, 0.8923]], "relaxed_in": "r²SCAN", "starting_structure": "a calculated one from the Materials Project"}, "ground_state": {"method": "r²SCAN", "program": "our DFT code", "energy_above_hull_meV_per_atom": 12, "magnetic_order": "none"}, "notes_on_the_results": {"notes": ["The limits are from vacancies of Sr, Mg and Si; interstitial Sr, Mg and Si; the antisites Si on Sr, Si on Mg, Sr on Si and Mg on Si. Net charges are in brackets, with any spin. With its electrons paired, each is taken at its usual charges, or, if it has none, at growing charges of both signs, up to one that is too great for it, and beyond 4 only as far as its ions' full charges lead. Unpaired electrons are tried where one of those states has a level for them. A listed state needn't be the defect's stable one anywhere in the gap, and at a high charge may include carriers that the host traps beside it. The supercell has 48 atoms, and its images lie 11.5 Å apart. There, at one mean-value k-point, away from Γ, VASP relaxed 75 defect structures with PBEsol, and then, with r²SCAN, each defect's best at each charge that it held. A relaxation stops, often at its first step in the second functional, once it is predicted to gain under 4 meV more in the first or 8 meV in the second, and that gain is counted. One that runs out of steps may have up to 50 meV left. The size correction (after Kumagai and Oba) uses a static permittivity of 24 to 30 by axis, from our DFT code's perturbation theory with r²SCAN. That functional gives this crystal a direct gap of only 0.27 eV, so the permittivity is a rough one, from a coarse k-mesh that avoids the points of high symmetry.", "Aligned by the mean electrostatic potential, HSE06's valence-band top lies 0.16 eV below r²SCAN's, and its conduction-band bottom 0.04 eV below r²SCAN's, whose gap is 0.23 eV with the supercell's settings. The chemical potentials are bounded by the crystal's competing phases, calculated in our DFT code with r²SCAN at 0 K. Any lower form of its own formula is ignored.", "p-type limit: −0.76 eV, counted from the valence-band top into the gap, and so inside the band. Only with the Fermi level there would the Si vacancy (2+) and Si on Mg (2+) cost nothing. This is in the growth that favours p-type doping most, with chemical potentials, counted from the elements at 0 K, of −0.84 eV for Sr, −0.11 eV for Mg and −0.44 eV for Si, in equilibrium with solid Sr₅Mg₁₈Si₁₃ (structure by analogy). The limit depends on how stable solid Sr₅Mg₁₈Si₁₃ really is, for which only a predicted structure was used.", "In that growth, with the Fermi level at the valence-band top, the formation energies, in the order in which the donors would pin it, are 1.52 eV for the Si vacancy (2+), 1.52 eV for Si on Mg (2+), 2.16 eV for interstitial Mg (2+), 2.45 eV for interstitial Si (2+), 5.55 eV for Sr on Si (4+), 1.43 eV for Si on Mg (+, spin 1/2), 3.15 eV for Si on Sr (2+), 1.72 eV for the Si vacancy (+, spin 1/2), 5.25 eV for Sr on Si (3+, spin 1/2), 4.17 eV for interstitial Sr (2+), 5.13 eV for Sr on Si (2+, spin 1), 2.68 eV for interstitial Si (+, spin 1/2), 2.91 eV for Si on Sr (+, spin 1/2) and 5.35 eV for Sr on Si (+, spin 1/2). Where a defect costs more at a greater charge, by these energies it never takes that charge with the Fermi level in the gap. Around the Si vacancy (2+), its 4 nearest Mg (at first 2.79 to 2.98 Å away) move about 0.1 Å outwards, and its 5 nearest Sr (at first 3.25 to 3.33 Å away) move about 0.05 Å outwards.", "n-type limit: −0.62 eV, counted from the conduction-band bottom into the gap, and so inside the band. Only with the Fermi level there would the Mg vacancy (2−) cost nothing. This is in the growth that favours n-type doping most, with chemical potentials, counted from the elements at 0 K, of −0.77 eV for Sr, 0.00 eV for Mg and −0.62 eV for Si, in equilibrium with elemental Mg and solid Sr₅Mg₁₈Si₁₃ (structure by analogy).", "In that growth, with the Fermi level at the conduction-band bottom, the formation energies, in the order in which the acceptors would pin it, are 1.24 eV for the Mg vacancy (2−), 1.37 eV for the Sr vacancy (2−), 3.86 eV for Si on Sr (4−), 2.05 eV for Mg on Si (2−), 2.62 eV for the Si vacancy (2−), 2.65 eV for Si on Sr (2−), 3.11 eV for interstitial Si (2−), 1.75 eV for Mg on Si (−, spin 1/2), 2.21 eV for the Si vacancy (−, spin 1/2), 2.85 eV for interstitial Si (−, spin 1/2), 6.02 eV for Sr on Si (2−) and 5.58 eV for Sr on Si (−, spin 1/2). Where a defect costs more at a greater charge, by these energies it never takes that charge with the Fermi level in the gap. Around the Mg vacancy (2−), its 4 nearest Si (at first 2.79 to 2.98 Å away) move about 0.15 Å outwards, its 3 nearest Sr (at first 3.37 Å away) move about 0.25 Å inwards, and its 2 nearest Mg (at first 3.39 Å away) move about 0.05 Å outwards.", "The Si vacancy (4+), the Si vacancy (3+), interstitial Si (4+), interstitial Si (3+), Si on Sr (4+), Si on Sr (3+), Sr on Si (6+) and Sr on Si (5+) are left out, since each doesn't hold that charge here, and takes electrons from the valence band or from distant atoms. The Si vacancy (4−), the Si vacancy (3−), interstitial Si (4−), interstitial Si (3−), Si on Sr (6−), Si on Sr (3−), Si on Sr (5−), Sr on Si (4−) and Sr on Si (3−) are left out, since each doesn't hold that charge here, and gives electrons to the conduction band or to distant atoms. Whether a defect holds a charge was tested only in PBEsol or r²SCAN, so a state that is left out might be held with the Fermi level between r²SCAN's band edge and HSE06's. The p-type limit lies beyond r²SCAN's own band edge, so such a state could pin the Fermi level sooner. A hole or an electron in a wide orbital that is made of a band's own states is taken to move with that band's edge from r²SCAN to HSE06. The formation energies above include that change, which is −0.04 eV for interstitial Si (+, spin 1/2), 0.32 eV for Si on Sr (2+), 0.16 eV for Si on Sr (+, spin 1/2), −0.16 eV for the Si vacancy (2−), −0.08 eV for the Si vacancy (−, spin 1/2), −0.08 eV for Si on Sr (4−), −0.16 eV for Sr on Si (2−), −0.04 eV for Sr on Si (−, spin 1/2) and −0.08 eV for Mg on Si (2−). Far inside a band, a charge state that wasn't calculated can form first. So may one that the defect doesn't hold at the band's edge. Such a limit can therefore be too hopeful, by up to about 1 eV.", "The remaining notes are on the crystal's structure and ground state.", "The crystal lies 12 meV per atom above another structure of this formula, one built by analogy with a form of BaMgSi, in space group P4/nmm.", "In r²SCAN, a gap as narrow as this crystal's is often half the real one, or less."]}, "run_times": {"this_property": ["Our DFT code, r²SCAN single point (12 atoms, 45 k-points): 5 s on 4 vCPUs (AMD EPYC).", "Our DFT code, HSE06 single point with band energies, 2 runs (12 atoms, 54 k-points, bands at 4 k-points): 80 to 91 s each on 16 vCPUs (Intel Xeon).", "Our DFT code, r²SCAN single point with band energies (12 atoms, 72 k-points, bands at 4 k-points): 7 s on 4 vCPUs (AMD EPYC).", "Our DFT code, r²SCAN DFPT permittivity and Born charges with their ground state (12 atoms, 45 k-points): 98 s on 16 vCPUs (Intel Xeon).", "Our DFT code, r²SCAN DFPT Γ-point phonons with their ground state (12 atoms, 45 k-points): 7.0 min on 16 vCPUs (Intel Xeon).", "pydefect, finite-size charge corrections, 104 runs: 1 to 4 s each on 4 vCPUs, summing to 3.9 min.", "Its runs, timed or not, include those on the perfect crystal, and any on an element, but not those behind its hull of competing phases."]}}